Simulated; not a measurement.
{"formula": "HfS2", "space_group": "P-3m1", "property": "a dopant's or impurity's charge states, levels and formation energy", "of": {"defect": "F on S's site"}, "series": ["Guests on S's site in HfS2 (P-3m1)", "F on S's site in different crystals"], "results": {"r²SCAN+rVV10": {"method": {"name": "r²SCAN+rVV10 supercell at one k-point, searched from several starting structures in PBEsol, corrected for its size, and set against HSE06's band edges, with the energies of the states that are stable or nearly so from a larger supercell of 108 atoms at four k-points", "program": "VASP 6.6.1 for the supercells and the alignment of the band edges, and our DFT code for the host's permittivities, gap in HSE06 and competing phases, with our own scripts for the search, the relaxations and the size correction", "known_error": "As it's run here, 16 levels of single donors were 0.12 eV from measured ones on average, or 39% of their mean depth. It gave no value for 4 more, which may be the harder ones. The tests of the method as it's run here weren't blind: the calculation, and our rules for which values count, were refined after results on those cases had been seen, though nothing was fitted to them. With earlier builds and no larger supercell, a blind test missed our pass mark on 20 donors, whose depths were 0.15 eV from measured ones on average (75% of the mean depth). Formation energies were checked only for 8 interstitial 3d metals in Si, and were 0.43 eV (16%) from measured ones on average, and mostly too low.", "formation_energies": "They are VASP's, all raised by 0.10 eV, which is our DFT code's difference from it on single points at a charge of +1, each with its own elements. That is because VASP's PAW files here are lighter."}, "values": {"host_band_gap_in_HSE06_eV": 1.85, "stable_charges": [1, 0], "further_charges_may_be_stable": true, "transition_levels": [{"charges": "+1/0", "rests_on": "a hydrogen-like model with r²SCAN's band mass", "above_valence_band_eV": 1.83, "below_conduction_band_eV": 0.02, "kind": "shallow donor"}], "formation_energy_with_fermi_level_at_valence_band_top_eV": {"+1": -0.62, "0": 1.21}, "formation_energy_with_fermi_level_in_mid_gap_eV": 0.31, "growth_for_these_energies": {"favours_the_defect": "most", "chemical_potentials_from_elements_at_0_K_eV": {"F": -4.73, "S": -1.85}, "in_equilibrium_with": ["solid Hf₅S₈ (structure by analogy)", "solid HfF₄ (structure by analogy)"]}}, "bader_charges": {"method": "Bader's partition of r²SCAN+rVV10's density in our DFT code, on VASP's structures and spins, in units of e. They are usually much smaller than formal charges.", "by_the_cell's_charge": {"+1": {"guest": -0.82, "atom_that_it_replaces": -1.12, "nearest_neighbours": [{"element": "Hf", "count": 3, "mean_charge": 2.31, "in_the_perfect_crystal": 2.25}]}}}, "second_code": {"method": "Our DFT code repeated the stable states in r²SCAN+rVV10 as single points on VASP's structures and spins, with its own PAW files and its own energies of the elements. It then searched each for a lower electronic state, with the spin free and the atoms held. The structures, the band edges, any change in a larger supercell and any hydrogen-like estimate are taken from the first calculation, so those aren't checked.", "formation_energy_from_the_elements_in_mid_gap": {"VASP_eV": -2.67, "dft_eV": -2.58, "difference_as_percent": 3.6}, "search_by_charge": {"+1": "It found no state more than 0.05 eV lower."}}}, "HSE06": {"method": {"name": "HSE06 supercell at one k-point, with the atoms relaxed from where r²SCAN+rVV10 left them after a search in PBEsol, and corrected for its size, with r²SCAN+rVV10's changes of energy in a larger supercell of 108 atoms at four k-points", "program": "Our DFT code, after the semilocal runs in VASP 6.6.1, with our own scripts for the search, the relaxations and the size correction", "known_error": "As it's run here, 19 levels of single donors were 0.10 eV from measured ones on average, or 32% of their mean depth. It gave no value for 1 more, which may be the harder ones. The tests of the method as it's run here weren't blind: the calculation, and our rules for which values count, were refined after results on those cases had been seen, though nothing was fitted to them. With an earlier build of VASP, no larger supercell and the atoms held, a blind test missed our pass mark on 20 donors, whose depths were 0.13 eV from measured ones on average (59% of the mean depth)."}, "values": {"host_band_gap_eV": 1.86, "stable_charges": [1, 0], "further_charges_may_be_stable": true, "transition_levels": [{"charges": "+1/0", "above_valence_band_eV": 1.77, "below_conduction_band_eV": 0.09, "doubt": "One of its states may have a widely spread carrier, so it is less sure"}]}}, "DD-RSH-CAM": {"method": {"name": "DD-RSH-CAM supercell at one k-point, with the atoms relaxed from where r²SCAN+rVV10 left them after a search in PBEsol, and corrected for its size, with r²SCAN+rVV10's changes of energy in a larger supercell of 108 atoms at four k-points", "program": "Our DFT code, after the semilocal runs in VASP 6.6.1, with our own scripts for the search, the relaxations and the size correction", "known_error": "As it's run here, 20 levels of single donors were 0.15 eV from measured ones on average, or 50% of their mean depth, and mostly too deep. The tests of the method as it's run here weren't blind: the calculation, and our rules for which values count, were refined after results on those cases had been seen, though nothing was fitted to them. With an earlier build of VASP, no larger supercell and the atoms held, a blind test missed our pass mark on 17 donors, whose depths were 0.19 eV from measured ones on average (79% of the mean depth)."}, "values": {"stable_charges": null, "transition_levels": null}}}, "agreement": "The functionals r²SCAN+rVV10 and HSE06 agree that this defect can turn positive (a donor level), and that it is stable at a charge of +1 and 0. A level counts here however deep it is, and needn't dope the crystal. Further charges may be stable in each. The defect has no settled list of charges in DD-RSH-CAM. The one level that can be compared is (+1/0): r²SCAN+rVV10 and HSE06 put it 99% and 95% of the way up their gaps, and differ by 4% of the gap. In r²SCAN+rVV10 it is taken as shallow, with a hydrogen-like model's depth. Levels that aren't settled in DD-RSH-CAM are left out of this comparison, and may differ more. These results aren't independent: the hybrids start from r²SCAN+rVV10's structures and spins, or from each other's, and try no other charge, and r²SCAN+rVV10 takes HSE06's band edges.", "formation_energy_from_the_elements_in_mid_gap": {"about": "The guest comes from its element at 0 K, and any atom that it replaces returns to its own, so no compound limits their chemical potentials. The Fermi level is in the middle of HSE06's gap, and each method has its own lowest charge there. The elements have r²SCAN's structures and magnetic orders in each method, but for weak moments and moves worth under 0.05 eV, and any change that r²SCAN found in a larger supercell is added in each. Unless it's noted otherwise, the r²SCAN and rev-vdW-DF2 values are VASP's, shifted by our DFT code's difference from it on single points in r²SCAN. The HSE06 value comes from the same code and supercells as its levels, with no dispersion forces. The rev-vdW-DF2 value comes from single points in VASP on r²SCAN's structures and spins, at each charge within 0.5 eV of the lowest in r²SCAN. HSE06's and rev-vdW-DF2's formation energies haven't been checked against measurements.", "r²SCAN+rVV10": {"program": "VASP, shifted towards our DFT code", "charge": 1, "energy_eV": -2.58}, "HSE06": {"program": "our DFT code", "charge": 1, "energy_eV": -2.59, "by_charge_with_fermi_level_at_valence_band_top_eV": {"+1": -3.53, "0": -1.75}}, "rev-vdW-DF2": {"program": "VASP, shifted towards our DFT code", "charge": 1, "energy_eV": -2.44}, "agreement": {"on_the_sign": "they agree", "spread_eV": 0.15, "spread_as_percent_of_the_mean_size": 6}}, "explaining_quantities": {"about": "These are for the first supercell, and the charges that came out stable, except those whose energy is only an estimate. Each functional relaxes from the last one's structure, and stops once it's predicted to gain under 8 meV more (16 in r²SCAN, after its first step), so distances may be a few hundredths of an Å off its own minimum, or still the last one's. One k-point can split bonds that should be equal, by as much as 6% for a soft centre in a narrow gap, and so a splitting of that size doesn't show a real distortion. A guest's move off its site may be false too. Orbitals are Kohn–Sham ones at the supercell's one k-point, which misses the band edges, and count from that functional's own valence-band top with no correction for the cell's charge, so they aren't transition levels. The nearest atoms needn't all be bonded.", "host_band_edges_on_r²SCAN+rVV10's_structure_with_the_mean_potentials_aligned": {"r²SCAN+rVV10": {"valence_band_top_eV": 0.0, "conduction_band_bottom_eV": 1.35}, "HSE06": {"valence_band_top_eV": -0.3, "conduction_band_bottom_eV": 1.56}}, "host_static_permittivity_in_r²SCAN_principal_values": [5.4, 35.5, 35.5], "r²SCAN+rVV10": {"moments_and_shares": "within VASP's atomic spheres", "nearest_atoms_of_the_replaced_atom_Å": {"Hf": [2.54, 2.54, 2.54]}, "by_charge": {"+1": {"no_atom_moved_in_this_functional": true, "nearest_atoms_Å": {"Hf": [2.31, 2.31, 2.34]}, "guest_off_its_site_Å": 0.66, "largest_move_of_a_host_atom_Å": 0.11, "the_cell's_moment_μB": 0, "highest_filled_orbital": {"eV": -0.3, "percent_on_the_guest": 0}, "lowest_empty_orbital": {"eV": 1.31, "percent_on_the_guest": 0}}}}, "HSE06": {"moments_and_shares": "Hirshfeld's and Voronoi's, in our DFT code", "nearest_atoms_of_the_replaced_atom_Å": {"Hf": [2.54, 2.54, 2.54]}, "by_charge": {"+1": {"nearest_atoms_Å": {"Hf": [2.31, 2.31, 2.34]}, "guest_off_its_site_Å": 0.65, "largest_move_of_a_host_atom_Å": 0.11, "the_cell's_moment_μB": 0, "highest_filled_orbital": {"eV": -0.31, "percent_on_the_guest": 0}, "lowest_empty_orbital": {"eV": 1.84, "percent_on_the_guest": 1}}, "0": {"nearest_atoms_Å": {"Hf": [2.29, 2.35, 2.36]}, "guest_off_its_site_Å": 0.66, "largest_move_of_a_host_atom_Å": 0.13, "the_cell's_moment_μB": 1, "moment_on_the_guest_μB": 0.01, "highest_filled_orbital": {"eV": 1.72, "percent_on_the_guest": 1}, "lowest_empty_orbital": {"eV": 2.11, "percent_on_the_guest": 0}}}}, "DD-RSH-CAM": {"moments_and_shares": "Hirshfeld's and Voronoi's, in our DFT code", "nearest_atoms_of_the_replaced_atom_Å": {"Hf": [2.54, 2.54, 2.54]}, "by_charge": {"+1": {"is_settled": false, "nearest_atoms_Å": {"Hf": [2.3, 2.3, 2.33]}, "guest_off_its_site_Å": 0.68, "largest_move_of_a_host_atom_Å": 0.11, "the_cell's_moment_μB": 0, "highest_filled_orbital": {"eV": -0.31, "percent_on_the_guest": 0}, "lowest_empty_orbital": {"eV": 2.05, "percent_on_the_guest": 1}}, "0": {"is_settled": false, "nearest_atoms_Å": {"Hf": [2.27, 2.33, 2.35]}, "guest_off_its_site_Å": 0.68, "largest_move_of_a_host_atom_Å": 0.13, "the_cell's_moment_μB": 1, "moment_on_the_guest_μB": 0.01, "highest_filled_orbital": {"eV": 1.7, "percent_on_the_guest": 1}, "lowest_empty_orbital": {"eV": 2.32, "percent_on_the_guest": 0}}}}}, "structure": {"host": {"relaxed_in": "r²SCAN+rVV10", "relaxed_by": "our DFT code", "cell": {"a": 3.63, "c": 5.88}, "sites": [["Hf", "1a", 0, 0, 0], ["S", "2d", "1/3", "2/3", 0.2446]], "starting_structure": "a calculated one from the Materials Project"}, "defect_in_r²SCAN+rVV10": {"supercell_vectors_Å": [[10.891, 0.0, 0.0], [5.446, 9.432, 0.0], [0.0, 0.0, 11.76]], "the_16_nearest_atoms_from_the_guest_by_charge_Å": {"+1": [["Hf", 0.01, -2.14, -0.87], ["Hf", -1.85, 1.08, -0.86], ["Hf", 1.89, 1.08, -0.86], ["S", 0.02, 2.12, -2.21], ["S", -1.83, -1.05, -2.23], ["S", 1.84, -1.05, -2.22], ["S", -1.76, -3.08, 0.67], ["S", -3.55, 0.01, 0.67], ["S", -1.78, 3.08, 0.67], ["S", 1.78, -3.09, 0.66], ["S", 1.81, 3.09, 0.67], ["S", 3.58, 0.02, 0.67], ["S", -1.8, -1.04, 3.68], ["S", 0.01, 2.1, 3.68], ["S", 1.83, -1.04, 3.69], ["Hf", -3.62, -2.09, -0.77]]}}}, "notes": {"on all the methods": ["Charges from +1 to −1 were calculated, in a supercell of 54 atoms whose images lie 10.9 Å apart. There, at one mean-value k-point, away from Γ, VASP relaxed 14 defect structures with PBEsol, and then, with r²SCAN+rVV10, the best at each charge that the defect held. A relaxation stops, often at its first step in the second functional, once it is predicted to gain under 4 meV more in the first or 8 meV in the second (16 after its first step), and that gain is counted. One that runs out of steps may have up to 50 meV left. The size correction (after Kumagai and Oba) uses a static permittivity of 5 to 36 by axis. Of the structures in PBEsol, 4 began from random distortions, at a charge of +1. Where PBEsol left other forms near the best there, the lowest few were relaxed in r²SCAN+rVV10 too. That stage found no clearly lower state that is counted.", "Every value leaves out spin–orbit coupling, which in r²SCAN+rVV10 hardly changes the host's gap.", "The host was relaxed with its symmetry kept. On a coarser k-mesh that both codes took, VASP's gap with the supercell's PAW files differs from our DFT code's in HSE06 by −0.019 eV (−1.0%), and in DD-RSH-CAM by −0.070 eV (−3.4%). The conduction-band bottom is set by our DFT code's gap, so depths below it from VASP's cells would change by as much against VASP's own.", "DD-RSH-CAM's share of exact exchange comes from the electronic permittivity in r²SCAN, and wasn't made self-consistent. Fitted to the screening in the random-phase approximation on r²SCAN's bands, its inverse range is 1.31 Å⁻¹.", "The search can still miss a lower structure. In 91 settled defects of a random sample, twelve further random starting structures at each charge that they held lowered the least energy at some Fermi level by over 0.1 eV in 11, in r²SCAN's first supercell. The median of those falls was 0.4 eV (17% of the gap), and the largest 1.9 eV. Counting unstable charges too, 27 of 424 states fell by over 0.1 eV. This record's values include no such further random structures.", "To scale any error here, 0.1 eV is 5.4% of this crystal's gap in HSE06. The tests and other runs of ours that the methods' notes cite mostly used earlier builds of the programs."], "on r²SCAN+rVV10": ["Aligned by the mean electrostatic potential, HSE06's valence-band top lies 0.30 eV below r²SCAN+rVV10's, and its conduction-band bottom 0.20 eV above r²SCAN+rVV10's, whose gap is 1.35 eV with the supercell's settings. Unless it is said below, a deep level stays put while those edges move, so its depth changes by that edge's shift.", "With r²SCAN+rVV10, VASP also relaxed the states that are stable or nearly so in a larger supercell, of 108 atoms whose images lie 13.9 Å apart, and corrected them likewise. That changed their energies by −0.08 eV at +1. In that cell they and the perfect crystal were last relaxed with four k-points in place of one, which by itself changed their energies by up to 0.01 eV. The results include those changes, while the structures are the first cell's. Any other charge takes the change of the nearest one that was repeated. Counting from the valence-band top, the first cell alone gave (+1/0) shallow, about 0.024 eV from the conduction-band bottom by a hydrogen-like model.", "The level (+1/0) is shallow: no deeper state of its electron was found by a search that began in PBEsol, and a hydrogen-like model with a calculated band mass of 0.63 free-electron masses binds it by roughly 0.024 eV.", "At a charge of +1, it has 3 Hf at 2.31 to 2.34 Å, where S had 3 Hf at 2.54 Å, and lies 0.7 Å off the site.", "At a charge of −1 the extra electrons spread widely from each of the search's usual starting structures that settled in PBEsol, whose conduction band lies too low. So four distorted starting structures were relaxed again at a k-point where that band lies 0.26 eV higher. None gave a settled structure with those electrons localised in the gap. A DX centre isn't ruled out.", "F₂ is taken as no richer than at 1000 K and 1 bar, and all else is at 0 K. With the Fermi level less than 0.62 eV above the valence-band top its energy is below zero, so it would form until it had pushed the Fermi level back.", "The chemical potentials rest on energies at 0 K in r²SCAN+rVV10, by our DFT code, of the elements, the host and any competing phases, each relaxed within its symmetry and searched for lower magnetic states in small cells. Those phases were picked from lists of known and predicted crystals by earlier calculations and learned potentials' estimates, so one may have been missed. Unmeasured cells that seem to be only the host with a little of the guest weren't counted.", "The potentials depend on a compound of which our lists have no measured structure. If it isn't really so stable, the defect would usually cost less.", "Only the nearest neighbours are listed, so longer bonds may be left out."], "on HSE06": ["Our DFT code then relaxed the perfect cell and two of the defect's structures in HSE06, on the same lattice but without dispersion forces. The perfect cell's atoms moved by up to 0.01 Å, which gained 0.01 eV, and the defect's structures were given the same moves beforehand. The valence-band top and the gap of 1.86 eV are HSE06's by our DFT code for the crystal's own cell, whose atoms were relaxed likewise, but on a k-mesh and with its symmetry kept. That widened the gap by 0.01 eV.", "A carrier is widely spread in the hybrid. Such an electron's level is less sure.", "At each structure's end our DFT code searched for a lower electronic state, with the net spin free. The atoms were held in that search, so it can miss a state that is lower only once they have moved. For the states that count it found none more than 0.03 eV lower.", "With r²SCAN+rVV10, VASP also relaxed the states that are stable or nearly so in a larger supercell, of 108 atoms whose images lie 13.9 Å apart, and corrected them likewise. That changed their energies by −0.08 eV at +1. In that cell they and the perfect crystal were last relaxed with four k-points in place of one, which by itself changed their energies by up to 0.01 eV. HSE06 wasn't run in that cell, and its energies at those charges are given the same changes. Any other charge takes the change of the nearest one that was repeated.", "As the Fermi level rises through the gap, the defect's charge goes from +1 to 0. (+1/0) lies 1.77 eV above the valence-band top and 0.09 eV below the conduction-band bottom. No negative state was found to be stable in the gap.", "Counting from the valence-band top, the study from r²SCAN+rVV10's energies, in HSE06's gap of 1.85 eV on r²SCAN's structure, has (+1/0) shallow, about 0.024 eV from the conduction-band bottom by a hydrogen-like model.", "At a charge of +1, it has 3 Hf at 2.31 to 2.34 Å, where S had 3 Hf at 2.55 Å, and lies 0.7 Å off the site. At a charge of 0, with one unpaired electron, it has 3 Hf at 2.29 to 2.36 Å, where S had 3 Hf at 2.55 Å, and lies 0.7 Å off the site.", "The defect's own relaxation in HSE06 gained 0.00 eV at +1 and 0.00 eV at 0. At a charge of 0 a carrier has a wide orbital, which in so small a cell gains up to 0.11 eV too much by exchange with itself, so it may be bound that much less.", "At a charge of −1 the extra electrons spread widely from each of the search's usual starting structures that settled in PBEsol, whose conduction band lies too low. So four distorted starting structures were relaxed again at a k-point where that band lies 0.26 eV higher. None gave a settled structure with those electrons localised in the gap. A DX centre isn't ruled out.", "Only the nearest neighbours are listed, so longer bonds may be left out."], "on DD-RSH-CAM": ["Our DFT code then relaxed the perfect cell and two of the defect's structures in DD-RSH-CAM, on the same lattice but without dispersion forces. The perfect cell's atoms moved by up to 0.01 Å, which gained 0.02 eV, and the defect's structures were given the same moves beforehand. The valence-band top and the gap of 2.07 eV are DD-RSH-CAM's by our DFT code for the crystal's own cell, whose atoms were relaxed likewise, but on a k-mesh and with its symmetry kept. That hardly changed the gap. DD-RSH-CAM's share of exact exchange falls from 100% at short range to 13% at long range, which is the inverse of the crystal's electronic permittivity, and is half way between at 0.4 Å. Where a band edge is made of d levels whose shell isn't full, DD-RSH-CAM's gap can be far too wide: by 1 to 3 eV in the monoxides from MnO to NiO (Liu et al., 2020, J. Phys.: Condens. Matter 32, 015502). In our tests it is 0.7 eV too wide in TiO₂, whose shell is empty, and in LiCoO₂, whose cobalt has no moment, it is 6.5 eV where HSE06 gives 4.2.", "At each structure's end our DFT code searched for a lower electronic state, with the net spin free. The atoms were held in that search, so it can miss a state that is lower only once they have moved. For the states that count it found none more than 0.03 eV lower.", "With r²SCAN+rVV10, VASP also relaxed the states that are stable or nearly so in a larger supercell, of 108 atoms whose images lie 13.9 Å apart, and corrected them likewise. That changed their energies by −0.08 eV at +1. In that cell they and the perfect crystal were last relaxed with four k-points in place of one, which by itself changed their energies by up to 0.01 eV. DD-RSH-CAM wasn't run in that cell, and its energies at those charges are given the same changes. Any other charge takes the change of the nearest one that was repeated.", "Its levels in DD-RSH-CAM aren't settled, since at a charge of 0 a carrier has a wide orbital, which in so small a cell gains up to 0.2 eV too much by exchange with itself.", "Counting from the valence-band top, the study from r²SCAN+rVV10's energies, in HSE06's gap of 1.9 eV, has (+1/0) shallow, about 0.024 eV from the conduction-band bottom by a hydrogen-like model.", "These further numbers aren't settled. By DD-RSH-CAM's own states, at +1 and 0, (+1/0) lies 0.19 eV below the conduction-band bottom. The energy of so spread an electron depends on the cell. At its one k-point, the perfect crystal's lowest empty level lies 0.25 eV above the conduction-band bottom, and the electron gains up to 0.23 eV by exchange with itself."]}, "run_times": ["HSE06 single point, with a search for lower states, in our DFT code (54 atoms): 1,807 s on 8 vCPUs (Intel Xeon).", "HSE06 relaxation, with a search for lower states, in our DFT code, 3 runs (54 atoms): 775 to 5,351 s each on 8 vCPUs (Intel Xeon).", "HSE06 band edges of the host in our DFT code, 2 runs (3 atoms): 13 to 27 s each on 16 vCPUs (AMD EPYC, Intel Xeon).", "HSE06 relaxation of the host's own cell in our DFT code (3 atoms): 13 s on 8 vCPUs (Intel Xeon).", "DD-RSH-CAM single point, with a search for lower states, in our DFT code (54 atoms): 2,015 s on 8 vCPUs (Intel Xeon).", "DD-RSH-CAM relaxation, with a search for lower states, in our DFT code, 3 runs (54 atoms): 1,371 to 3,840 s each on 8 vCPUs (AMD EPYC, Intel Xeon).", "DD-RSH-CAM band edges of the host in our DFT code, 2 runs (3 atoms): 23 to 42 s each on 16 vCPUs (AMD EPYC, Intel Xeon).", "DD-RSH-CAM relaxation of the host's own cell in our DFT code (3 atoms): 11 s on 8 vCPUs (AMD EPYC).", "HSE06 single point of a reference in our DFT code, 2 runs (2 to 32 atoms): 5 to 114 s each on 8 vCPUs (AMD EPYC).", "r²SCAN+rVV10 single point, with a search for lower states, in our DFT code, 2 runs (54 atoms): 58 to 132 s each on 8 vCPUs (AMD EPYC, Intel Xeon).", "r²SCAN+rVV10 single point of a reference in our DFT code, 2 runs (2 to 32 atoms): 4 to 9 s each on 8 vCPUs (AMD EPYC)."]}